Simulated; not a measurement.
{"formula": "ZnScMo3O8", "space_group": "Cc", "property": "magnetic ground state among collinear orders", "method": {"name": "r²SCAN+U (U = 2.7 eV on Mo)", "program": "dft", "known_error": "On oxides and halides with a U in our tests, it told rightly whether a magnet has a net moment or is an antiferromagnet in 158 of 184, missed measured ordered moments by 0.3 μB on average, and gave an order to 10 of 11 that really have none. Its competing phases and elements may have used one too. Put on one zero, their energies agreed within 0.13 meV per atom in nine of ten, but about one magnetic run in fifty ended in another state."}, "notes": ["The moments are spins alone, and a site's is that within a sphere whose radius is about 0.4 of its atom's shortest bond. That holds only a third to three quarters of a 4d or 5d ion's spin.", "A label such as Mo1 counts that element's sites, in the structure's order.", "The gap in r²SCAN+U may be too narrow, but a U on Mo or W can also open a gap in a crystal that is really a metal.", "With a U, an order of the d orbitals can distort a crystal far more than it really does."], "caution": "Some of these results are doubtful; see the notes after them.", "values": {"magnetic_order": "antiferromagnetic", "kind_of_order_is_decided_in_this_method": false, "net_moment_μB_per_formula_unit": 0.0, "site_moments_μB": {"Mo1": [1.02, -1.02], "Mo3": [1.05, -1.05], "Mo2": [1.64, -1.64], "O8": [0.03, -0.03], "O7": [0.04, -0.04]}, "list_of_orders": [{"order": "the ground state's order (spins opposed in all of the Mo1–Mo3 pairs at 3.04 Å, none of the Mo2–Mo3 pairs at 3.07 Å and all at 4.99 Å)", "energy_meV_per_magnetic_atom": -34}, {"order": "spins opposed in none of the Mo1–Mo3 pairs at 3.04 Å, all of the Mo2–Mo3 pairs at 3.07 Å and all at 4.99 Å", "energy_meV_per_magnetic_atom": -34}, {"order": "spins opposed in all of the Mo1–Mo3 pairs at 3.04 Å, none of the Mo2–Mo3 pairs at 3.07 Å and none at 4.99 Å", "energy_meV_per_magnetic_atom": -34}, {"order": "parallel spins", "energy_meV_per_magnetic_atom": 0}]}, "structure": {"cell": {"a": 6.078, "b": 10.665, "c": 9.732, "beta": 90.52}, "sites": [["Zn", "4a", 0, 0.165, 0], ["Sc", "4a", 0.0054, 0.1682, 0.6017], ["Mo", "4a", 0.2354, 0.4203, 0.8175], ["Mo", "4a", 0.2381, 0.0865, 0.3234], ["Mo", "4a", 0.4983, 0.1624, 0.8185], ["O", "4a", 0.0055, 0.3304, 0.7179], ["O", "4a", 0.2202, 0.2489, 0.4521], ["O", "4a", 0.2516, 0.0876, 0.7195], ["O", "4a", 0.2538, 0.4144, 0.2208], ["O", "4a", 0.2745, 0.26, 0.9446], ["O", "4a", 0.4829, 0.484, 0.9534], ["O", "4a", 0.4837, 0.3296, 0.7009], ["O", "4a", 0.4905, 0.0005, 0.9324]], "relaxed_in": "r²SCAN+U (U = 2.7 eV on Mo)", "starting_structure": "a calculated one from the Materials Project"}, "ground_state": {"method": "r²SCAN+U", "program": "dft", "energy_above_hull_meV_per_atom": 63}, "notes_on_the_results": {"notes": ["By their coarse meshes of k-points, the list's energies can be several meV off.", "The crystal's relaxation began in space group P6_3mc with 26 atoms in the primitive cell, and didn't keep that symmetry.", "The magnetic order is undecided, since the lowest states are too close to rank with confidence. One of them has a net moment of 1.0 μB per formula unit, and the values are for another. Spins are opposed in all of the Mo1–Mo3 pairs at 2.96 Å and in all of the Mo1–Mo2 pairs at 3.02 Å. The spins form (101) layers 1.3 Å apart, two up and two down. In the usual hexagonal axes of the undistorted crystal, they are (112) layers.", "This is the lowest state found from 29 collinear starts. The list's distances and energies, per Mo, are from rougher runs with fewer k-points, on the structure relaxed from parallel spins. With the two compared states relaxed and with the full k-points, this state lies 72 meV per Mo below parallel spins. The list leaves out further states, from −34 up.", "This order ends lower than in the list, after a relaxation that strains the crystal by up to 2.9% and shifts atoms by up to 0.06 Å.", "The electrons with a U may settle in several states, and this is the lowest that a search found in this cell. The orbitals with a U have less symmetry than the starting structure, and the atoms were free to follow. A run that starts from free atoms' orbitals, with high parallel spins, ends instead in a metal. Before DFT's relaxation, which may have begun from a structure that a learned potential had relaxed, that lies 6 meV per atom above the lowest state that a search of the orbitals finds.", "A U works against bonds between atoms of Mo or W, and favours moments in their place: in our tests with r²SCAN, it removed the pairs of MoO₂'s measured structure, and took the real La₂Mo₂O₇ from 9 to 67 meV per atom above the hull. Here such atoms have moments and lie near enough to bond, so those moments, the structure and any gap may be false, and the crystal may seem more stable than it is."]}}